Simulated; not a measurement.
{"series": "H₂O splitting across the bonds of amorphous Hf₂Si₂O₅N₂", "what_changes": "the bond", "about": "These values are gathered from the members' own records, and the series may have further members that aren't given here. A pair of members is compared in the methods that have both. The methods disagree on it if two put it in opposite orders, each by more than any stated margin, and it's otherwise too close to tell if one is within that margin. Signs are counted likewise. A percentage is null where the mean size is within the margin. Agreement between methods doesn't show that they're right.", "quantities": [{"quantity": "the lowest top over the free gas, in eV", "methods_and_checks": ["Plane-wave PAW DFT in VASP 6.6.1, at Γ, in periodic amorphous cells with no surface, which a learned potential quenched or annealed and DFT relaxed. The learned potential PET-MAD searched the bonds, and r²SCAN+rVV10 repeated a few. The other methods are single points at its structures. A molecule H–Y splits across a bond M–X, to give M–Y and X–H. It reacts, with no second one to help it, and energies have no zero-point term. A top is a path's highest saddle, and its barrier counts from the lowest minimum found before it, inside the film. A lowest value is among the few bonds that DFT repeated, and a typical one is a mean over about three near the potential's median. Energies over the free gas include the strain of making room in a cell of fixed volume, which a surface would spare, and which can outweigh the bonds' own energies in a dense film or for a large molecule. At a metal, Y usually ends among several cations, of which M is only one and needn't be the nearest, so a film's different bonds can give much the same products. In a silicate X may have no second Si, so that the reaction there cuts no bridge between two Si. These reactions missed our thin check against measurements: the lowest energies of reaction were about 1.1 eV (530%) too low, the measured ones lay between our lowest and typical ones, and one of three orders was wrong. In small molecules all four functionals put such tops about 0.2 eV (15%) under CCSD(T)'s, so their agreement doesn't bound the error. A typical value is also unsure by about 0.2 eV (11 to 27%), from the choice of bonds. In films with a metal, a harder search moved values by up to 0.4 eV (about half their size), and a large molecule's typical ones by far more."], "members": [{"member": "Hf–N", "note": "M and X stay bonded.", "r²SCAN+rVV10": -0.72, "r²SCAN": -0.44, "rev-vdW-DF2": -0.56, "PBE0-D3(BJ)": -0.57}, {"member": "Hf–O", "note": "M and X stay bonded.", "r²SCAN+rVV10": -1.05, "r²SCAN": -0.76, "rev-vdW-DF2": -0.84, "PBE0-D3(BJ)": -0.84}, {"member": "Si–N", "r²SCAN+rVV10": -0.28, "r²SCAN": -0.01, "rev-vdW-DF2": -0.12, "PBE0-D3(BJ)": -0.2}, {"member": "Si–O", "note": "M and X stay bonded.", "r²SCAN+rVV10": -0.21, "r²SCAN": 0.06, "rev-vdW-DF2": -0.08, "PBE0-D3(BJ)": -0.04}], "agreement": {"margin": 0.1, "all methods": {"on_each_member's_sign": {"agree": 2, "disagree": 0, "too_close_to_tell": 2}, "on_each_pair's_order": {"agree": 5, "disagree": 0, "too_close_to_tell": 1}}, "r²SCAN against r²SCAN+rVV10": {"on_each_member's_sign": {"agree": 2, "disagree": 0, "too_close_to_tell": 2}, "on_each_pair's_order": {"agree": 5, "disagree": 0, "too_close_to_tell": 1}, "mean_difference": 0.278, "mean_absolute_difference_as_percent_of_the_mean_size": 49.1, "mean_absolute_difference_in_changes_between_members_as_percent_of_their_mean_size": 2.4}, "rev-vdW-DF2 against r²SCAN+rVV10": {"on_each_member's_sign": {"agree": 3, "disagree": 0, "too_close_to_tell": 1}, "on_each_pair's_order": {"agree": 5, "disagree": 0, "too_close_to_tell": 1}, "mean_difference": 0.165, "mean_absolute_difference_as_percent_of_the_mean_size": 29.2, "mean_absolute_difference_in_changes_between_members_as_percent_of_their_mean_size": 8.1}, "PBE0-D3(BJ) against r²SCAN+rVV10": {"on_each_member's_sign": {"agree": 3, "disagree": 0, "too_close_to_tell": 1}, "on_each_pair's_order": {"agree": 5, "disagree": 0, "too_close_to_tell": 1}, "mean_difference": 0.153, "mean_absolute_difference_as_percent_of_the_mean_size": 27.0, "mean_absolute_difference_in_changes_between_members_as_percent_of_their_mean_size": 13.9}}}, {"quantity": "the barrier at the bond with the lowest top, in eV", "methods_and_checks": ["Plane-wave PAW DFT in VASP 6.6.1, at Γ, in periodic amorphous cells with no surface, which a learned potential quenched or annealed and DFT relaxed. The learned potential PET-MAD searched the bonds, and r²SCAN+rVV10 repeated a few. The other methods are single points at its structures. A molecule H–Y splits across a bond M–X, to give M–Y and X–H. It reacts, with no second one to help it, and energies have no zero-point term. A top is a path's highest saddle, and its barrier counts from the lowest minimum found before it, inside the film. A lowest value is among the few bonds that DFT repeated, and a typical one is a mean over about three near the potential's median. Energies over the free gas include the strain of making room in a cell of fixed volume, which a surface would spare, and which can outweigh the bonds' own energies in a dense film or for a large molecule. At a metal, Y usually ends among several cations, of which M is only one and needn't be the nearest, so a film's different bonds can give much the same products. In a silicate X may have no second Si, so that the reaction there cuts no bridge between two Si. These reactions missed our thin check against measurements: the lowest energies of reaction were about 1.1 eV (530%) too low, the measured ones lay between our lowest and typical ones, and one of three orders was wrong. In small molecules all four functionals put such tops about 0.2 eV (15%) under CCSD(T)'s, so their agreement doesn't bound the error. A typical value is also unsure by about 0.2 eV (11 to 27%), from the choice of bonds. In films with a metal, a harder search moved values by up to 0.4 eV (about half their size), and a large molecule's typical ones by far more."], "members": [{"member": "Hf–N", "note": "M and X stay bonded.", "r²SCAN+rVV10": 0.17, "r²SCAN": 0.18, "rev-vdW-DF2": 0.13, "PBE0-D3(BJ)": 0.21}, {"member": "Hf–O", "note": "M and X stay bonded.", "r²SCAN+rVV10": 0.79, "r²SCAN": 0.79, "rev-vdW-DF2": 0.8, "PBE0-D3(BJ)": 0.83}, {"member": "Si–N", "r²SCAN+rVV10": 0.17, "r²SCAN": 0.17, "rev-vdW-DF2": 0.13, "PBE0-D3(BJ)": 0.21}, {"member": "Si–O", "note": "M and X stay bonded.", "r²SCAN+rVV10": 0.68, "r²SCAN": 0.7, "rev-vdW-DF2": 0.68, "PBE0-D3(BJ)": 0.77}], "agreement": {"margin": 0.1, "all methods": {"on_each_member's_sign": {"agree": 4, "disagree": 0}, "on_each_pair's_order": {"agree": 4, "disagree": 0, "too_close_to_tell": 2}}, "r²SCAN against r²SCAN+rVV10": {"on_each_member's_sign": {"agree": 4, "disagree": 0}, "on_each_pair's_order": {"agree": 4, "disagree": 0, "too_close_to_tell": 2}, "mean_difference": 0.0075, "mean_absolute_difference_as_percent_of_the_mean_size": 1.7, "mean_absolute_difference_in_changes_between_members_as_percent_of_their_mean_size": 3.0}, "rev-vdW-DF2 against r²SCAN+rVV10": {"on_each_member's_sign": {"agree": 4, "disagree": 0}, "on_each_pair's_order": {"agree": 5, "disagree": 0, "too_close_to_tell": 1}, "mean_difference": -0.0175, "mean_absolute_difference_as_percent_of_the_mean_size": 5.0, "mean_absolute_difference_in_changes_between_members_as_percent_of_their_mean_size": 8.0}, "PBE0-D3(BJ) against r²SCAN+rVV10": {"on_each_member's_sign": {"agree": 4, "disagree": 0}, "on_each_pair's_order": {"agree": 4, "disagree": 0, "too_close_to_tell": 2}, "mean_difference": 0.0525, "mean_absolute_difference_as_percent_of_the_mean_size": 11.6, "mean_absolute_difference_in_changes_between_members_as_percent_of_their_mean_size": 6.3}}}, {"quantity": "the lowest energy of reaction, in eV", "methods_and_checks": ["Plane-wave PAW DFT in VASP 6.6.1, at Γ, in periodic amorphous cells with no surface, which a learned potential quenched or annealed and DFT relaxed. The learned potential PET-MAD searched the bonds, and r²SCAN+rVV10 repeated a few. The other methods are single points at its structures. A molecule H–Y splits across a bond M–X, to give M–Y and X–H. It reacts, with no second one to help it, and energies have no zero-point term. A top is a path's highest saddle, and its barrier counts from the lowest minimum found before it, inside the film. A lowest value is among the few bonds that DFT repeated, and a typical one is a mean over about three near the potential's median. Energies over the free gas include the strain of making room in a cell of fixed volume, which a surface would spare, and which can outweigh the bonds' own energies in a dense film or for a large molecule. At a metal, Y usually ends among several cations, of which M is only one and needn't be the nearest, so a film's different bonds can give much the same products. In a silicate X may have no second Si, so that the reaction there cuts no bridge between two Si. These reactions missed our thin check against measurements: the lowest energies of reaction were about 1.1 eV (530%) too low, the measured ones lay between our lowest and typical ones, and one of three orders was wrong. In small molecules all four functionals put such tops about 0.2 eV (15%) under CCSD(T)'s, so their agreement doesn't bound the error. A typical value is also unsure by about 0.2 eV (11 to 27%), from the choice of bonds. In films with a metal, a harder search moved values by up to 0.4 eV (about half their size), and a large molecule's typical ones by far more."], "members": [{"member": "Hf–N", "note": "M and X stay bonded.", "r²SCAN+rVV10": -1.78, "r²SCAN": -1.51, "rev-vdW-DF2": -1.56, "PBE0-D3(BJ)": -1.62}, {"member": "Hf–O", "note": "M and X stay bonded.", "r²SCAN+rVV10": -2.45, "r²SCAN": -2.14, "rev-vdW-DF2": -2.25, "PBE0-D3(BJ)": -2.24}, {"member": "Si–N", "r²SCAN+rVV10": -2.39, "r²SCAN": -2.15, "rev-vdW-DF2": -2.06, "PBE0-D3(BJ)": -2.32}, {"member": "Si–O", "note": "With the gas taken from the path's start, the film relaxes to a form 0.27 eV over its first, so energies over the bare film may be too high by as much, and the barrier off by as much.", "r²SCAN+rVV10": -1.12, "r²SCAN": -0.87, "rev-vdW-DF2": -0.75, "PBE0-D3(BJ)": -1.15}], "agreement": {"margin": 0.1, "all methods": {"on_each_member's_sign": {"agree": 4, "disagree": 0}, "on_each_pair's_order": {"agree": 5, "disagree": 0, "too_close_to_tell": 1}}, "r²SCAN against r²SCAN+rVV10": {"on_each_member's_sign": {"agree": 4, "disagree": 0}, "on_each_pair's_order": {"agree": 5, "disagree": 0, "too_close_to_tell": 1}, "mean_difference": 0.268, "mean_absolute_difference_as_percent_of_the_mean_size": 13.8, "mean_absolute_difference_in_changes_between_members_as_percent_of_their_mean_size": 5.0}, "rev-vdW-DF2 against r²SCAN+rVV10": {"on_each_member's_sign": {"agree": 4, "disagree": 0}, "on_each_pair's_order": {"agree": 5, "disagree": 0, "too_close_to_tell": 1}, "mean_difference": 0.28, "mean_absolute_difference_as_percent_of_the_mean_size": 14.5, "mean_absolute_difference_in_changes_between_members_as_percent_of_their_mean_size": 13.5}, "PBE0-D3(BJ) against r²SCAN+rVV10": {"on_each_member's_sign": {"agree": 4, "disagree": 0}, "on_each_pair's_order": {"agree": 5, "disagree": 0, "too_close_to_tell": 1}, "mean_difference": 0.103, "mean_absolute_difference_as_percent_of_the_mean_size": 6.1, "mean_absolute_difference_in_changes_between_members_as_percent_of_their_mean_size": 17.6}}}, {"quantity": "a typical top over the free gas, in eV", "methods_and_checks": ["Plane-wave PAW DFT in VASP 6.6.1, at Γ, in periodic amorphous cells with no surface, which a learned potential quenched or annealed and DFT relaxed. The learned potential PET-MAD searched the bonds, and r²SCAN+rVV10 repeated a few. The other methods are single points at its structures. A molecule H–Y splits across a bond M–X, to give M–Y and X–H. It reacts, with no second one to help it, and energies have no zero-point term. A top is a path's highest saddle, and its barrier counts from the lowest minimum found before it, inside the film. A lowest value is among the few bonds that DFT repeated, and a typical one is a mean over about three near the potential's median. Energies over the free gas include the strain of making room in a cell of fixed volume, which a surface would spare, and which can outweigh the bonds' own energies in a dense film or for a large molecule. At a metal, Y usually ends among several cations, of which M is only one and needn't be the nearest, so a film's different bonds can give much the same products. In a silicate X may have no second Si, so that the reaction there cuts no bridge between two Si. These reactions missed our thin check against measurements: the lowest energies of reaction were about 1.1 eV (530%) too low, the measured ones lay between our lowest and typical ones, and one of three orders was wrong. In small molecules all four functionals put such tops about 0.2 eV (15%) under CCSD(T)'s, so their agreement doesn't bound the error. A typical value is also unsure by about 0.2 eV (11 to 27%), from the choice of bonds. In films with a metal, a harder search moved values by up to 0.4 eV (about half their size), and a large molecule's typical ones by far more."], "members": [{"member": "Hf–N", "note": "It's over 3 bonds. The potential found a path of this reaction's own at only 13 of 24 random bonds. M and X stay bonded at 3 of them. A doubt at one of them: The path's own end is only 0.09 eV under its top, so the way on to the products' lowest form may pass higher.", "r²SCAN+rVV10": 0.68, "r²SCAN": 0.95, "rev-vdW-DF2": 0.85, "PBE0-D3(BJ)": 0.8}, {"member": "Hf–O", "note": "It's over 3 bonds. The potential found a path of this reaction's own at only 14 of 24 random bonds. M and X stay bonded at 2 of them. A doubt at one of them: The path's stretches weren't all joined by saddles' own descents, so it may have a further hump. The path's own end is only 0.04 eV under its top, so the way on to the products' lowest form may pass higher.", "r²SCAN+rVV10": 0.99, "r²SCAN": 1.25, "rev-vdW-DF2": 1.18, "PBE0-D3(BJ)": 1.09}, {"member": "Si–N", "note": "It's over 3 bonds. The potential found a path of this reaction's own at only 11 of 24 random bonds. M and X stay bonded at 3 of them. A doubt at one of them: The path's own end is only 0.07 eV under its top, so the way on to the products' lowest form may pass higher.", "r²SCAN+rVV10": 1.58, "r²SCAN": 1.84, "rev-vdW-DF2": 1.58, "PBE0-D3(BJ)": 1.68}, {"member": "Si–O", "note": "It's over 3 bonds. M and X stay bonded at 2 of them. A doubt at one of them: The path's stretches weren't all joined by saddles' own descents, so it may have a further hump. The path's own end is only 0.18 eV under its top, so the way on to the products' lowest form may pass higher.", "r²SCAN+rVV10": 1.68, "r²SCAN": 1.96, "rev-vdW-DF2": 1.71, "PBE0-D3(BJ)": 1.79}], "agreement": {"margin": 0.1, "all methods": {"on_each_member's_sign": {"agree": 4, "disagree": 0}, "on_each_pair's_order": {"agree": 5, "disagree": 0, "too_close_to_tell": 1}}, "r²SCAN against r²SCAN+rVV10": {"on_each_member's_sign": {"agree": 4, "disagree": 0}, "on_each_pair's_order": {"agree": 5, "disagree": 0, "too_close_to_tell": 1}, "mean_difference": 0.267, "mean_absolute_difference_as_percent_of_the_mean_size": 21.7, "mean_absolute_difference_in_changes_between_members_as_percent_of_their_mean_size": 1.9}, "rev-vdW-DF2 against r²SCAN+rVV10": {"on_each_member's_sign": {"agree": 4, "disagree": 0}, "on_each_pair's_order": {"agree": 5, "disagree": 0, "too_close_to_tell": 1}, "mean_difference": 0.0975, "mean_absolute_difference_as_percent_of_the_mean_size": 7.9, "mean_absolute_difference_in_changes_between_members_as_percent_of_their_mean_size": 19.8}, "PBE0-D3(BJ) against r²SCAN+rVV10": {"on_each_member's_sign": {"agree": 4, "disagree": 0}, "on_each_pair's_order": {"agree": 5, "disagree": 0, "too_close_to_tell": 1}, "mean_difference": 0.108, "mean_absolute_difference_as_percent_of_the_mean_size": 8.7, "mean_absolute_difference_in_changes_between_members_as_percent_of_their_mean_size": 1.9}}}, {"quantity": "a typical barrier, in eV", "methods_and_checks": ["Plane-wave PAW DFT in VASP 6.6.1, at Γ, in periodic amorphous cells with no surface, which a learned potential quenched or annealed and DFT relaxed. The learned potential PET-MAD searched the bonds, and r²SCAN+rVV10 repeated a few. The other methods are single points at its structures. A molecule H–Y splits across a bond M–X, to give M–Y and X–H. It reacts, with no second one to help it, and energies have no zero-point term. A top is a path's highest saddle, and its barrier counts from the lowest minimum found before it, inside the film. A lowest value is among the few bonds that DFT repeated, and a typical one is a mean over about three near the potential's median. Energies over the free gas include the strain of making room in a cell of fixed volume, which a surface would spare, and which can outweigh the bonds' own energies in a dense film or for a large molecule. At a metal, Y usually ends among several cations, of which M is only one and needn't be the nearest, so a film's different bonds can give much the same products. In a silicate X may have no second Si, so that the reaction there cuts no bridge between two Si. These reactions missed our thin check against measurements: the lowest energies of reaction were about 1.1 eV (530%) too low, the measured ones lay between our lowest and typical ones, and one of three orders was wrong. In small molecules all four functionals put such tops about 0.2 eV (15%) under CCSD(T)'s, so their agreement doesn't bound the error. A typical value is also unsure by about 0.2 eV (11 to 27%), from the choice of bonds. In films with a metal, a harder search moved values by up to 0.4 eV (about half their size), and a large molecule's typical ones by far more."], "members": [{"member": "Hf–N", "note": "None is given at a metal, where it would mostly measure dragging a bound molecule from another cation to a crowded bond."}, {"member": "Hf–O", "note": "None is given at a metal, where it would mostly measure dragging a bound molecule from another cation to a crowded bond."}, {"member": "Si–N", "note": "It's over 3 bonds. The potential found a path of this reaction's own at only 11 of 24 random bonds. M and X stay bonded at 3 of them. A doubt at one of them: The path's own end is only 0.07 eV under its top, so the way on to the products' lowest form may pass higher.", "r²SCAN+rVV10": 2.71, "r²SCAN": 2.71, "rev-vdW-DF2": 2.55, "PBE0-D3(BJ)": 2.72}, {"member": "Si–O", "note": "It's over 3 bonds. M and X stay bonded at 2 of them. A doubt at one of them: The path's stretches weren't all joined by saddles' own descents, so it may have a further hump. The path's own end is only 0.18 eV under its top, so the way on to the products' lowest form may pass higher.", "r²SCAN+rVV10": 2.2, "r²SCAN": 2.2, "rev-vdW-DF2": 2.06, "PBE0-D3(BJ)": 2.2}], "agreement": {"margin": 0.1, "all methods": {"on_each_member's_sign": {"agree": 2, "disagree": 0}, "on_each_pair's_order": {"agree": 1, "disagree": 0}}, "r²SCAN against r²SCAN+rVV10": {"on_each_member's_sign": {"agree": 2, "disagree": 0}, "on_each_pair's_order": {"agree": 1, "disagree": 0}, "mean_difference": 0.0, "mean_absolute_difference_as_percent_of_the_mean_size": 0.0, "mean_absolute_difference_in_changes_between_members_as_percent_of_their_mean_size": 0.0}, "rev-vdW-DF2 against r²SCAN+rVV10": {"on_each_member's_sign": {"agree": 2, "disagree": 0}, "on_each_pair's_order": {"agree": 1, "disagree": 0}, "mean_difference": -0.15, "mean_absolute_difference_as_percent_of_the_mean_size": 6.1, "mean_absolute_difference_in_changes_between_members_as_percent_of_their_mean_size": 3.9}, "PBE0-D3(BJ) against r²SCAN+rVV10": {"on_each_member's_sign": {"agree": 2, "disagree": 0}, "on_each_pair's_order": {"agree": 1, "disagree": 0}, "mean_difference": 0.005, "mean_absolute_difference_as_percent_of_the_mean_size": 0.2, "mean_absolute_difference_in_changes_between_members_as_percent_of_their_mean_size": 2.0}}}, {"quantity": "a typical energy of reaction, in eV", "methods_and_checks": ["Plane-wave PAW DFT in VASP 6.6.1, at Γ, in periodic amorphous cells with no surface, which a learned potential quenched or annealed and DFT relaxed. The learned potential PET-MAD searched the bonds, and r²SCAN+rVV10 repeated a few. The other methods are single points at its structures. A molecule H–Y splits across a bond M–X, to give M–Y and X–H. It reacts, with no second one to help it, and energies have no zero-point term. A top is a path's highest saddle, and its barrier counts from the lowest minimum found before it, inside the film. A lowest value is among the few bonds that DFT repeated, and a typical one is a mean over about three near the potential's median. Energies over the free gas include the strain of making room in a cell of fixed volume, which a surface would spare, and which can outweigh the bonds' own energies in a dense film or for a large molecule. At a metal, Y usually ends among several cations, of which M is only one and needn't be the nearest, so a film's different bonds can give much the same products. In a silicate X may have no second Si, so that the reaction there cuts no bridge between two Si. These reactions missed our thin check against measurements: the lowest energies of reaction were about 1.1 eV (530%) too low, the measured ones lay between our lowest and typical ones, and one of three orders was wrong. In small molecules all four functionals put such tops about 0.2 eV (15%) under CCSD(T)'s, so their agreement doesn't bound the error. A typical value is also unsure by about 0.2 eV (11 to 27%), from the choice of bonds. In films with a metal, a harder search moved values by up to 0.4 eV (about half their size), and a large molecule's typical ones by far more."], "members": [{"member": "Hf–N", "note": "It's over 3 bonds. The potential found a path of this reaction's own at only 13 of 24 random bonds. M and X stay bonded at 3 of them.", "r²SCAN+rVV10": 0.21, "r²SCAN": 0.48, "rev-vdW-DF2": 0.41, "PBE0-D3(BJ)": 0.33}, {"member": "Hf–O", "note": "It's over 3 bonds. The potential found a path of this reaction's own at only 14 of 24 random bonds. M and X stay bonded at 2 of them.", "r²SCAN+rVV10": 0.35, "r²SCAN": 0.61, "rev-vdW-DF2": 0.56, "PBE0-D3(BJ)": 0.43}, {"member": "Si–N", "note": "It's over 3 bonds. The potential found a path of this reaction's own at only 11 of 24 random bonds. M and X stay bonded at 3 of them.", "r²SCAN+rVV10": 0.45, "r²SCAN": 0.72, "rev-vdW-DF2": 0.44, "PBE0-D3(BJ)": 0.57}, {"member": "Si–O", "note": "It's over 3 bonds. M and X stay bonded at 2 of them.", "r²SCAN+rVV10": 0.44, "r²SCAN": 0.74, "rev-vdW-DF2": 0.49, "PBE0-D3(BJ)": 0.58}], "agreement": {"margin": 0.1, "all methods": {"on_each_member's_sign": {"agree": 4, "disagree": 0}, "on_each_pair's_order": {"agree": 0, "disagree": 1, "too_close_to_tell": 5}}, "r²SCAN against r²SCAN+rVV10": {"on_each_member's_sign": {"agree": 4, "disagree": 0}, "on_each_pair's_order": {"agree": 3, "disagree": 0, "too_close_to_tell": 3}, "mean_difference": 0.275, "mean_absolute_difference_as_percent_of_the_mean_size": 75.9, "mean_absolute_difference_in_changes_between_members_as_percent_of_their_mean_size": 14.8}, "rev-vdW-DF2 against r²SCAN+rVV10": {"on_each_member's_sign": {"agree": 4, "disagree": 0}, "on_each_pair's_order": {"agree": 1, "disagree": 0, "too_close_to_tell": 5}, "mean_difference": 0.113, "mean_absolute_difference_as_percent_of_the_mean_size": 32.4, "mean_absolute_difference_in_changes_between_members_as_percent_of_their_mean_size": 100.0}, "PBE0-D3(BJ) against r²SCAN+rVV10": {"on_each_member's_sign": {"agree": 4, "disagree": 0}, "on_each_pair's_order": {"agree": 2, "disagree": 0, "too_close_to_tell": 4}, "mean_difference": 0.115, "mean_absolute_difference_as_percent_of_the_mean_size": 31.7, "mean_absolute_difference_in_changes_between_members_as_percent_of_their_mean_size": 22.2}}}]}